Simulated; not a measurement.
{"title": "Solution and diffusion of Cl in amorphous Ru₃₇Ta₃₇N₂₆", "host": "amorphous Ru₃₇Ta₃₇N₂₆", "guest": "Cl", "method": "Plane-wave PAW DFT in VASP 6.6.1, as means over periodic cells of 100 to 120 atoms that learned potentials quenched. The learned potential PET-MAD-S 1.6 mapped the guest's sites and hops. r²SCAN chose among them, and relaxed the lowest site and the highest saddle. PBEsol and RPBE are single points on those structures, scaled to their own volumes of the host, and may themselves prefer others. The searches, relaxations and vibrations used 400 eV, the k-point (¼, ¼, ¼), Gaussian smearing of 0.15 eV and, for most elements, cheaper PAW files. The final single points used 500 eV, a shifted 2×2×2 mesh and smearing of 0.1 eV, extrapolated to none, with the files N_GW_new, Cl_h, Ru_pv, Ta_pv. Atoms were moved without spin. r²SCAN's final run was repeated from starting moments for the glass alone, and for another structure if that or a rough test of its own gained over 0.01 eV. The lower counts, and the other methods have no spin. r²SCAN favours moments, so a few μB in a cell needn't mean that the real glass is magnetic. The potential's own forces on the glass alone were subtracted from it, and we added weak springs against the glass's rearrangements, which it puts too low. Sites and tops were ranked by DFT's single points, less the potential's estimate of their further relaxation, and it also chose the steps of DFT's relaxations. The highest saddle was converged on DFT's forces, has a negative curvature along its mode, and was relaxed to both sides. The energies of the other sites and tops are r²SCAN's single points at structures that the potential relaxed, and so are too high, and can lie over the converged saddle. The chain's neighbours and jumps are all the potential's, and its sample of places is spread evenly over the potential's ranking.", "lab_check": "This sort of case hasn't been checked against measurements. For H in metallic glasses, the same calculation mostly gave barriers that were too high, by 30 to 80%, and too low a D.", "known_errors": "Six cells with H, O or F were repeated in r²SCAN in four ways: on a 3×3×3 mesh, at 600 eV with more exact PAW files, relaxed on the final settings, and in a second program (our DFT code). The activation energy of diffusion moved by at most 0.08 eV or 6%, and the solution energy by at most 0.03 eV or 14% for H, and 0.11 eV or 3% for O and F. The search can err by more. A harder map, from another seed, changed neither energy in three cells with H. In six with O or F it left the solution energy alone, and changed the activation energy by −7 to +3%, or once by −13% through a fall of the glass's own. In three with Cl it moved the solution energy by −0.9 to +0.2 eV (up to 70%), and the activation energy by −8 to +39%. Relaxing four more sites in DFT gave a lower total energy in 2 of 12 cells with O or F, by 8 and 24% of the activation energy, perhaps through falls of the glass's own. No other guest had these tests. They came before a further search, with the guest in each host atom's place, which a cell names if it had it. Between the cells of one glass, the activation energy of diffusion has a standard deviation of about 15%. The solution energy's is 0.06 eV for H in alloys and 0.2 eV in nitrides and carbides (of a typical 0.4 eV), 0.2 to 0.3 eV for N, O and F (about 10%), 0.3 to 0.4 eV for B, C and Cl (35 to 50%), and 0.2, 0.45 and 0.7 eV for He, S and Ar (about 20%). Br's is 0.7 eV, as large as its typical value. A smaller difference between two hosts may be chance.", "the_host": {"cells": "3 periodic cells with no surface, chosen from four or five for a low energy and no strong Bragg peak, though so small a cell can be partly ordered or demixed. Learned potentials quenched them from the melt (NEP89, under 1 GPa, at about 40 and 100 K/ps), with springs to keep hot anions from pairing. The learned PET-MAD-S 1.6 annealed each briefly and kept whichever of 540 or more local disturbances, swaps of unlike atoms among them, lowered it, and r²SCAN relaxed it to about zero stress, in our DFT code, which also gave its density and modulus. Such a glass can still settle further, and a deposited film can be more porous, less pure or crystalline.", "atoms_in_a_cell": {"N": 28, "Ru": 40, "Ta": 40}, "density_g_cm3": 13.24, "rough_bulk_modulus_GPa": 230.0}, "definitions": "The guest is one added, neutral atom in a cell of fixed size. No atom is taken out, so a slow reaction with the film could end lower. Its solution energy is that of the lowest site found, over the glass and one atom's share of Cl₂ gas, in the same method. The activation energy of permeation is that of the highest saddle on the lowest chain of hops found that repeats without end, in whichever direction is easiest, from the same zero, and can be negative. That of diffusion is the difference of the two. Both are for a dilute guest that has found the lowest site, with no pores, surfaces or other guests, and none of the three includes vibrations. A chain restores the glass once in each period, so any easier way that leaves it changed, as by trading places with its atoms, is missed. Sites at which the potential shows that the glass has had a fall of its own aren't used. Where DFT still finds that the glass's moves at the site or the saddle lower it without the guest, that energy counts from the lower glass. The guest's own damage can hide such a fall, and none is taken out of the total energies of the chain and the other places. Vibrations are the guest's own, harmonic, with the host held, and at the saddle the two highest count. All three can be real there, since the unstable mode also moves the host. A zero-point term is to be added to its energy. D can be off by several orders of magnitude, and by most when cold. It's the chain's mean squared jump times the quantum harmonic rate from the lowest site over the highest saddle, with no tunnelling, no other sites filled and no other saddles. Its mean over the cells is geometric. A partial volume comes from the rise in pressure and the host's rough bulk modulus, and so does the estimated change at a relaxed volume, which isn't included in any value. Neighbours are at most 15% farther than the nearest atom, or 28% once each distance is divided by the sum of the two covalent radii. atoms_near gives the x, y and z from the guest, in Å, of the atoms within 3.4 Å. Charges are Bader's.", "means_over_the_cells": {"solution_energy_eV": {"PBEsol": -0.4, "RPBE": 0.27}, "activation_energy_of_permeation_eV": {"r²SCAN": 3.78, "PBEsol": 3.4, "RPBE": 3.96}, "activation_energy_of_diffusion_eV": {"r²SCAN": 3.41, "PBEsol": 3.25, "RPBE": 3.21}, "zero-point_terms_eV": {"r²SCAN": {"solution_energy": 0.03, "activation_energy_of_permeation": 0.03, "activation_energy_of_diffusion": 0.0}}, "log10_of_D_in_m²_per_s": {"25 °C": {"r²SCAN": -64.9, "PBEsol": -62.1, "RPBE": -61.5, "spread": 3.4}, "100 °C": {"r²SCAN": -53.3, "PBEsol": -51.1, "RPBE": -50.6, "spread": 2.7}, "400 °C": {"r²SCAN": -32.7, "PBEsol": -31.5, "RPBE": -31.2, "spread": 1.5}}, "log10_of_the_ideal_gas's_pressure_in_bar_that_half_fills_the_lowest_site": {"25 °C": {"r²SCAN": 2.7, "PBEsol": -3.7, "RPBE": 19.2, "spread": 22.9}, "100 °C": {"r²SCAN": 4.0, "PBEsol": -1.1, "RPBE": 17.2, "spread": 18.3}, "400 °C": {"r²SCAN": 6.1, "PBEsol": 3.3, "RPBE": 13.5, "spread": 10.1}}}, "methods_agree_on_the_sign_of": {"solution_energy": false, "activation_energy_of_permeation": true}, "methods'_spread_as_a_%_of_the_activation_energy_of_diffusion": 6, "by_cell": {"cell 1": {"search": "On the potential, 220 starts, 100 shakes of the lower sites and 697 rough paths gave sites at 105 places over 1 Å apart, and 23 saddles. No saddles were found to join 2 of the paths that were refined, which count by their highest points. In its further search for the lowest site, 934 starts had the guest in a host atom's place, and that atom in a hole beside it.", "solution_energy_eV": {"PBEsol": 0.35, "RPBE": 0.94}, "activation_energy_of_permeation_eV": {"r²SCAN": 4.01, "PBEsol": 3.5, "RPBE": 4.14}, "activation_energy_of_diffusion_eV": {"r²SCAN": 3.27, "PBEsol": 3.15, "RPBE": 3.19}, "r²SCAN": {"lowest_site": {"neighbours_Å": "Ru 2.40, Ta 2.47, Ru 2.55, Ta 2.76, Ta 2.86, Ta 3.07, Ta 3.13", "charge_e": -0.71, "cell's_moment_μB": {"with_the_guest": 0.0, "glass_alone": 0.0}, "wavenumbers_per_cm": "169, 233, 300", "partial_volume_Å³": 20.6, "estimated_change_at_a_relaxed_volume_eV": -0.34, "host's_largest_move_Å": "Ru 1.91", "without_the_guest": "the glass relaxes to another state, at +1.40 eV on the searches' settings", "atoms_near": "Ru 1.15 1.78 -1.12; Ta 1.41 1.22 1.62; Ru -1.71 -1.73 0.75; Ta 2.68 -0.62 -0.16; N -2.53 -0.03 1.32; N -1.25 -1.94 -1.69; Ta 0.46 -2.72 -0.75; N 2.16 -0.76 1.91; N -0.04 -2.68 1.33; Ta -1.57 1.95 -1.79; N -0.34 2.33 2.00; Ta -0.21 -0.48 -3.08"}, "highest_saddle": {"neighbours_Å": "Ru 2.23, Ru 2.26, Ta 2.37, Ta 2.40, Ru 2.48, Ta 2.90", "charge_e": -0.74, "cell's_moment_μB": {"with_the_guest": 0.0, "glass_alone": 0.0}, "wavenumbers_per_cm": "264, 311, 403", "partial_volume_Å³": 19.7, "estimated_change_at_a_relaxed_volume_eV": -0.32, "host's_largest_move_Å": "Ta 0.99", "without_the_guest": "the glass relaxes back", "atoms_near": "Ru -0.37 -1.81 -1.25; Ru -2.04 0.93 0.27; Ta 1.29 1.98 -0.04; Ta -0.19 -1.98 1.33; Ru 1.54 0.08 1.94; N 2.59 0.47 -1.14; Ta 2.25 -1.70 -0.68; Ru 1.11 0.16 -2.71; N 1.89 -1.99 1.38; Ru -0.37 2.28 2.23; Ru -1.61 0.38 -2.76; Ta -1.77 0.06 2.79"}, "total_energies_over_the_lowest_site's_on_the_searches'_settings_eV": {"an_even_sample_of_the_places": [["2 N, 2 Ru, 3 Ta", 1.17], ["4 N, 1 Ru, 4 Ta", 1.54], ["1 N, 1 Ru, 5 Ta", 1.81], ["1 Ru, 2 Ta", 1.88], ["2 Ru, 2 Ta", 2.34], ["2 Ru, 3 Ta", 2.86], ["3 Ru, 3 Ta", 3.06], ["3 Ru, 3 Ta", 3.31], ["3 Ru, 2 Ta", 3.65], ["2 N, 1 Ru, 3 Ta", 4.11]], "one_period_of_the_chain": [{"from": "3 Ru, 3 Ta", "site_eV": 3.48, "jump_Å": 0.7, "through": "3 Ru, 3 Ta", "converged_saddle_eV": 3.4}, {"from": "3 Ru, 3 Ta", "site_eV": 3.75, "jump_Å": 0.0, "saddle": "none in DFT"}, {"from": "3 Ru, 3 Ta", "site_eV": 3.73, "jump_Å": 1.7, "through": "3 Ru, 3 Ta", "top_eV": 3.7}, {"from": "5 Ru, 1 Ta", "site_eV": 2.28, "jump_Å": 0.2, "through": "5 Ru, 1 Ta", "top_eV": 2.55}, {"from": "5 Ru, 1 Ta", "site_eV": 2.43, "jump_Å": 1.6, "through": "5 Ru, 1 Ta", "top_eV": 2.29}, {"from": "5 Ru, 1 Ta", "site_eV": 1.93, "jump_Å": 1.0, "through": "5 Ru", "top_eV": 2.4}, {"from": "5 Ru, 2 Ta", "site_eV": 2.06, "jump_Å": 0.1, "through": "5 Ru, 2 Ta", "top_eV": 2.08}, {"from": "5 Ru, 2 Ta", "site_eV": 2.05, "jump_Å": 0.1, "through": "5 Ru, 1 Ta", "top_eV": 2.19}, {"from": "5 Ru, 1 Ta", "site_eV": 2.13, "jump_Å": 0.1, "through": "5 Ru", "top_eV": 2.17}, {"from": "5 Ru", "site_eV": 2.17, "jump_Å": 2.0, "through": "4 Ru, 1 Ta", "top_eV": 2.49}, {"from": "3 Ru, 4 Ta", "site_eV": 2.05, "jump_Å": 0.9, "through": "3 Ru, 4 Ta", "top_eV": 2.29}, {"from": "1 N, 2 Ru, 4 Ta", "site_eV": 1.7, "jump_Å": 2.8, "through": "3 N, 2 Ru, 3 Ta", "top_eV": 3.73}, {"from": "2 Ru, 3 Ta", "site_eV": 2.86, "jump_Å": 1.6, "through": "3 Ru, 4 Ta", "rough_path's_top_eV": 3.58}, {"from": "3 Ru, 3 Ta", "site_eV": 3.06, "jump_Å": 1.3, "through": "3 Ru, 3 Ta", "top_eV": 3.45}]}}}, "cell 2": {"search": "On the potential, 220 starts, 100 shakes of the lower sites and 361 rough paths gave sites at 92 places over 1 Å apart, and 57 saddles. No saddles were found to join 16 of the paths that were refined, which count by their highest points. In its further search for the lowest site, 945 starts had the guest in a host atom's place, and that atom in a hole beside it.", "solution_energy_eV": {"r²SCAN": -1.37, "PBEsol": -1.51, "RPBE": -0.67}, "no_activation_energy": "DFT converged no saddle at the highest top of the lowest chain. r²SCAN's single point at the potential's structure for that top lies 4.95 eV over the lowest site, in total energy on the searches' settings.", "r²SCAN": {"lowest_site": {"neighbours_Å": "Ta 2.64, N 2.64, Ta 2.66, Ta 2.69, N 2.77, Ta 2.82, N 2.88, N 2.89, N 2.90, Ta 2.92, Ta 3.36", "charge_e": -0.71, "cell's_moment_μB": {"with_the_guest": 0.0, "glass_alone": 0.0}, "wavenumbers_per_cm": "180, 214, 293", "partial_volume_Å³": 4.4, "estimated_change_at_a_relaxed_volume_eV": -0.04, "host's_largest_move_Å": "N 0.28", "without_the_guest": "the glass relaxes back", "atoms_near": "Ta -0.18 0.23 -2.62; N -0.61 -0.50 2.52; Ta -0.30 2.64 0.15; Ta -2.30 0.09 1.38; N 0.47 2.10 -1.74; Ta 2.28 1.39 -0.93; N 1.86 -0.28 -2.18; N -2.76 -0.71 -0.47; N -0.48 -1.78 -2.24; Ta 1.55 -0.05 2.48; N -2.48 1.90 0.34; N 1.73 -2.03 1.80; Ta -0.32 -2.53 2.18"}, "total_energies_over_the_lowest_site's_on_the_searches'_settings_eV": {"an_even_sample_of_the_places": [["3 N, 5 Ta", 1.89], ["2 N, 1 Ru, 5 Ta", 2.92], ["3 Ru, 2 Ta", 3.73], ["4 Ru, 2 Ta", 4.38], ["2 Ru, 3 Ta", 4.63], ["3 Ru, 2 Ta", 4.36], ["5 Ru, 2 Ta", 4.64], ["1 N, 2 Ru, 3 Ta", 4.86], ["3 Ru, 2 Ta", 5.65], ["4 Ru, 3 Ta", 5.58]]}}}, "cell 3": {"search": "On the potential, 220 starts, 100 shakes of the lower sites and 704 rough paths gave sites at 123 places over 1 Å apart, and 36 saddles. No saddles were found to join 19 of the paths that were refined, which count by their highest points. In its further search for the lowest site, 926 starts had the guest in a host atom's place, and that atom in a hole beside it.", "solution_energy_eV": {"PBEsol": -0.04, "RPBE": 0.55}, "activation_energy_of_permeation_eV": {"PBEsol": 3.31, "RPBE": 3.78}, "activation_energy_of_diffusion_eV": {"r²SCAN": 3.55, "PBEsol": 3.35, "RPBE": 3.23}, "r²SCAN": {"lowest_site": {"neighbours_Å": "Ru 2.43, Ta 2.49, Ta 2.52, Ta 2.86, Ta 3.05, Ta 3.11", "charge_e": -0.7, "cell's_moment_μB": {"with_the_guest": 0.0, "glass_alone": 0.0}, "wavenumbers_per_cm": "196, 234, 323", "partial_volume_Å³": 17.2, "estimated_change_at_a_relaxed_volume_eV": -0.25, "host's_largest_move_Å": "N 3.41", "without_the_guest": "the glass relaxes to another state, at +1.07 eV on the searches' settings", "atoms_near": "Ru -1.56 -1.74 0.67; Ta -2.20 0.38 -1.11; Ta 2.29 -1.02 -0.22; N 1.39 -1.61 1.85; N -0.83 1.14 2.47; Ta -0.18 -2.03 -2.01; N -2.52 1.64 0.45; Ta -0.34 -0.83 2.92; Ru -0.41 1.19 -2.83; N 1.94 1.52 1.90; N 2.94 0.93 -0.37; Ta 1.62 2.65 0.21; N 0.99 2.36 -1.80; N 1.40 -2.80 -0.86"}, "highest_saddle": {"neighbours_Å": "Ru 2.25, Ru 2.26, Ru 2.33, Ru 2.37, Ru 2.44, Ta 2.47", "charge_e": -0.68, "cell's_moment_μB": {"with_the_guest": 0.0, "glass_alone": 0.0}, "wavenumbers_per_cm": "221, 282, 385", "partial_volume_Å³": 24.4, "estimated_change_at_a_relaxed_volume_eV": -0.44, "host's_largest_move_Å": "Ru 0.74", "without_the_guest": "the glass relaxes back", "atoms_near": "Ru 1.51 -0.05 -1.67; Ru -1.91 0.38 1.16; Ru -0.67 -1.72 -1.42; Ru 0.99 -1.40 1.63; Ru 0.74 1.82 1.44; Ta -0.68 1.86 -1.48; Ru 2.97 0.01 0.51; N -2.42 1.94 -0.15; N 0.52 3.20 -0.21; Ru -0.15 0.26 3.30"}, "total_energies_over_the_lowest_site's_on_the_searches'_settings_eV": {"an_even_sample_of_the_places": [["2 N, 1 Ru, 5 Ta", 1.65], ["4 Ru, 2 Ta", 2.21], ["3 Ru, 2 Ta", 2.43], ["1 Ru, 4 Ta", 2.4], ["3 Ru, 4 Ta", 3.02], ["2 Ru, 3 Ta", 4.0], ["3 N, 5 Ta", 3.4], ["3 Ru, 3 Ta", 4.12], ["1 N, 1 Ru, 4 Ta", 4.25], ["1 N, 3 Ru, 3 Ta", 4.95]], "one_period_of_the_chain": [{"from": "4 Ru, 2 Ta", "site_eV": 2.88, "jump_Å": 2.7, "through": "5 Ru, 1 Ta", "converged_saddle_eV": 3.59}, {"from": "4 Ru, 2 Ta", "site_eV": 3.56, "jump_Å": 2.1, "through": "5 Ru, 1 Ta", "top_eV": 3.73}, {"from": "5 Ru, 1 Ta", "site_eV": 3.19, "jump_Å": 1.4, "through": "6 Ru, 1 Ta", "top_eV": 3.85}, {"from": "5 Ru, 1 Ta", "site_eV": 2.84, "jump_Å": 2.6, "through": "3 Ru, 2 Ta", "top_eV": 3.71}, {"from": "3 Ru, 2 Ta", "site_eV": 2.24, "jump_Å": 0.8, "saddle": "none on the potential"}, {"from": "4 Ru, 2 Ta", "site_eV": 2.51, "jump_Å": 1.0, "through": "3 Ru, 2 Ta", "top_eV": 2.88}, {"from": "4 Ru, 1 Ta", "site_eV": 2.53, "jump_Å": 1.8, "through": "3 Ru, 2 Ta", "top_eV": 3.22}, {"from": "1 N, 4 Ru, 2 Ta", "site_eV": 2.16, "jump_Å": 0.3, "through": "4 Ru, 2 Ta", "top_eV": 2.73}, {"from": "4 Ru, 2 Ta", "site_eV": 2.4, "jump_Å": 1.6, "through": "4 Ru, 1 Ta", "rough_path's_top_eV": 2.99}, {"from": "3 Ru, 3 Ta", "site_eV": 2.6, "jump_Å": 1.5, "through": "3 Ru, 3 Ta", "top_eV": 3.18}, {"from": "3 Ru, 3 Ta", "site_eV": 2.97, "jump_Å": 1.0, "through": "3 Ru, 3 Ta", "rough_path's_top_eV": 2.88}, {"from": "1 N, 1 Ru, 3 Ta", "site_eV": 1.49, "jump_Å": 0.0, "through": "1 N, 1 Ru, 3 Ta", "top_eV": 1.61}, {"from": "1 N, 1 Ru, 3 Ta", "site_eV": 1.42, "jump_Å": 0.9, "through": "2 Ru, 3 Ta", "rough_path's_top_eV": 1.8}, {"from": "2 Ru, 3 Ta", "site_eV": 1.8, "jump_Å": 2.5, "through": "2 Ru, 3 Ta", "top_eV": 3.14}, {"from": "3 Ru, 3 Ta", "site_eV": 2.43, "jump_Å": 1.1, "through": "3 Ru, 2 Ta", "top_eV": 3.13}, {"from": "4 Ru, 2 Ta", "site_eV": 2.97, "jump_Å": 0.1, "through": "4 Ru, 2 Ta", "top_eV": 2.98}, {"from": "4 Ru, 2 Ta", "site_eV": 2.97, "jump_Å": 1.7, "through": "4 Ru, 2 Ta", "rough_path's_top_eV": 3.97}, {"from": "4 Ru, 2 Ta", "site_eV": 2.94, "jump_Å": 1.0, "through": "5 Ru, 2 Ta", "top_eV": 3.04}]}}}}, "doubts": ["Some of these results are doubtful; see the notes after them."], "notes_on_the_results": {"doubts": ["In cell 1, at the lowest site one of the host's Ru atoms has moved 1.9 Å, to another place. The search can miss lower sites of that sort, and the way to this one wasn't calculated.", "In cell 3, at the lowest site one of the host's N atoms has moved 3.4 Å, to another place. The search can miss lower sites of that sort, and the way to this one wasn't calculated.", "The mean activation energies are over only 2 of the 3 cells."]}, "run_times": ["r²SCAN relaxation of the glass alone, in VASP, 3 runs (108 atoms): 524 to 730 s each on 16 vCPUs (AMD EPYC, Intel Xeon).", "a map of the guest's sites and hops on the learned potential PET-MAD-S 1.6, 3 runs (109 atoms): 2,997 to 6,054 s each on 32 vCPUs (AMD EPYC).", "r²SCAN single points, relaxations and vibrations at the guest's sites, in VASP, 4 runs (109 atoms): 1,548 to 4,427 s each on 32 vCPUs (AMD EPYC, Intel Xeon).", "final r²SCAN single point without spin, in VASP, 8 runs (108 to 109 atoms): 981 to 1,965 s each on 32 vCPUs (AMD EPYC, Intel Xeon).", "final r²SCAN single point with spin, in VASP, 3 runs (108 atoms): 2,954 to 3,431 s each on 32 vCPUs (AMD EPYC, Intel Xeon).", "r²SCAN single points with and without spin, in VASP, 5 runs (109 atoms): 722 to 847 s each on 16 vCPUs (AMD EPYC, Intel Xeon).", "final PBEsol single point without spin, in VASP, 8 runs (108 to 109 atoms): 413 to 936 s each on 32 vCPUs (AMD EPYC, Intel Xeon).", "final RPBE single point without spin, in VASP, 8 runs (108 to 109 atoms): 447 to 875 s each on 32 vCPUs (AMD EPYC, Intel Xeon).", "r²SCAN relaxation of the glass with its guest taken out, in VASP, 7 runs (108 atoms): 785 to 1,479 s each on 16 vCPUs (AMD EPYC, Intel Xeon).", "r²SCAN single points, saddles and vibrations along the guest's chains of hops, in VASP, 3 runs (109 atoms): 7,835 to 30,709 s each on 32 vCPUs (AMD EPYC).", "the guest in the host's atoms' places, on the learned potential PET-MAD-S 1.6, 3 runs (109 atoms): 1,167 to 2,038 s each on 32 vCPUs (AMD EPYC, Intel Xeon).", "r²SCAN single points of the guest's gas or crystal, in VASP (2 atoms): 239 s on 16 vCPUs (AMD EPYC).", "PBEsol single points of the guest's gas or crystal, in VASP (2 atoms): 205 s on 16 vCPUs (AMD EPYC).", "RPBE single points of the guest's gas or crystal, in VASP (2 atoms): 205 s on 16 vCPUs (AMD EPYC)."]}